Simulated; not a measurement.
{"formula": "Y2(CN2)3", "space_group": "R-3c", "property": "band gap", "method": {"name": "HSE06, without phonons or spin–orbit coupling, but for the values that name the coupling", "program": "dft"}, "notes": ["HSE06's band edges were sought on its k-mesh, at points where the ground state's bands lie at or near their edges, and where its own levels pointed to a narrower gap. So a place that symmetry doesn't fix is usually taken from those bands, and is only rough.", "Coordinates of k are in the reciprocal axes of the conventional cell."], "structure": {"cell": {"a": 6.451, "c": 29.738}, "sites": [["Y", "12c", 0, 0, 0.1635], ["C", "18e", 0.2926, 0, 0.25], ["N", "36f", 0.0065, 0.4143, 0.9553]], "relaxed_in": "r²SCAN", "starting_structure": "a calculated one from the Materials Project"}, "values": {"band_gap_eV": 5.22, "gap_type": "indirect", "valence_top_at": "near k = (0.14, 0.43, 1)", "conduction_bottom_at": "near k = (0.21, 0, 0.5)", "least_direct_gap_eV": 5.32, "least_direct_gap_at": "near k = (0.17, 0, 0.67)", "band_gap_with_spin_orbit_eV": 5.22}, "ground_state": {"method": "r²SCAN", "program": "dft", "energy_above_hull_meV_per_atom": 7, "band_gap_eV": 4.4, "magnetic_order": "none"}, "notes_on_the_results": {"notes": ["Spin–orbit coupling doesn't change the gap in r²SCAN on this structure, and so is taken not to change HSE06's.", "The remaining notes are on the crystal's structure and ground state.", "The crystal lies 7 meV per atom above another structure of this formula, one built by analogy with a form of Tm₂C₃N₆, in space group C2/m."], "on_the_method": {"known_error": "In our tests on crystals other than halides to which it gave 4 to 6 eV, HSE06 missed 14 measured band gaps by 0.4 eV on average, nearly always too narrow, and 28 edges of absorption by as much, either way."}}, "run_times": {"this_property": ["HSE06 single point with band energies (22 atoms, 25 k-points, bands at 4 k-points): 20 s on 16 vCPUs (AMD EPYC).", "r²SCAN+SOC single point with band energies (22 atoms, 36 k-points, with a search for the band edges over many further k-points): 8 s on 16 vCPUs (AMD EPYC).", "Together these used 7.5 vCPU-minutes.", "Of these, the runs added for a study of the band edges with spin–orbit coupling (methods run: r²SCAN+SOC) used 2.1 vCPU-minutes.", "A calculation may also rest on runs that weren't added for it."]}}